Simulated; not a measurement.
{"formula": "Ag2Ga2TeSe3", "space_group": "C2", "property": "effective masses", "method": {"name": "r²SCAN+rVV10 without spin–orbit coupling or phonons, as the bare bands' conductivity masses, averaged over each edge's carriers at 300 K", "program": "The DFT code and BoltzTraP2 26.3.1", "known_error": "In our tests against HSE06 with spin–orbit coupling, r²SCAN's mean masses were 8% off for the electrons of 12 semiconductors and 13% off for the holes of nine, which were mostly too light."}, "notes": ["A carrier's mass is the harmonic mean over directions.", "The distance to the next band is the least at one k-point, among the states within 0.1 eV of the edge.", "Spin–orbit coupling on its heavy atoms can change the masses markedly.", "The remaining notes are on the crystal's structure and ground state.", "r²SCAN+rVV10 puts Cu's and Ag's filled d levels too high, so such a compound's gap is typically 0.6 to 1.1 eV too narrow, and can close."], "structure": {"cell": {"a": 12.629, "b": 6.01, "c": 6.144, "beta": 117.71}, "sites": [["Ag", "4c", 0.1343, 0, 0.8754], ["Ga", "4c", 0.1276, 0.4748, 0.3867], ["Te", "2a", 0, 0.7146, 0], ["Se", "2b", 0, 0.2561, 0.5], ["Se", "4c", 0.251, 0.2306, 0.286]], "relaxed_in": "r²SCAN+rVV10", "starting_structure": "a calculated one from the Materials Project"}, "values": {"electron_mass_mₑ": 0.1, "electron_masses_by_direction_mₑ": {"at 2° from the normal to the bc plane": 0.095, "along b": 0.11, "at 2° from c": 0.11}, "electron_density_of_states_mass_mₑ": 0.098, "effective_density_of_conduction_states_at_300_K_per_cm3": 7.7e+17, "conduction_bottom_at": "Γ", "distance_to_the_next_conduction_band_eV": 1.63, "hole_mass_mₑ": 0.48, "hole_masses_by_direction_mₑ": {"at 18° from the normal to the bc plane": 0.27, "along b": 0.71, "at 18° from c": 0.86}, "hole_density_of_states_mass_mₑ": 0.56, "effective_density_of_valence_states_at_300_K_per_cm3": 1.1e+19, "valence_top_at": "Γ", "distance_to_the_next_valence_band_eV": 0.15}, "ground_state": {"method": "r²SCAN+rVV10", "program": "dft", "energy_above_hull_meV_per_atom": 12, "magnetic_order": "none"}, "run_times": {"this_property": ["r²SCAN+rVV10 single point with band energies, 5 runs (8 atoms, 120 k-points): from 12 s (bands at 72 k-points) to 21 s (bands at 294 k-points) on 16 vCPUs (AMD EPYC), summing to 82 s.", "BoltzTraP2, band interpolation and Boltzmann transport (8 atoms, 4 bands, 610 irreducible k-points): 5 s on 4 vCPUs (AMD EPYC).", "Together these used 22 vCPU-minutes."]}}